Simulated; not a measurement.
{"formula": "Ag5(PO4)Te", "space_group": "P4/nmm", "property": "surface energy and band edges", "of": {"face": "(0 0 1)", "termination": "Te, with 4 Ag at 1.57 Å beneath it as cut"}, "method": {"name": "r²SCAN on a slab, with HSE06 for the band edges that are marked so", "program": "dft", "known_error": "In our tests on ten faces, ionisation energies were on average 0.4 eV off in HSE06 and 0.8 in r²SCAN, and up to 1.1 and 1.7 too low (MgO), and seven faces' affinities 0.3 and 0.4 eV off on average, and up to 0.9 and 1.2; the surface energy is untested."}, "notes": ["The cut isn't flat, but goes round some atoms.", "The cut breaks 16.4 Ag–Te (3.09 Å) bonds per nm², besides 8.2 Ag–Ag (3.03 Å) contacts, for the two new faces together.", "The slab is bare and stoichiometric. A learned potential (PET-OMat) chose its cut and starting positions, from which r²SCAN relaxed it, with its middle held. A reconstruction may have been missed.", "The values leave out spin–orbit coupling.", "The remaining notes are on the crystal's structure and ground state.", "r²SCAN puts Cu's and Ag's filled d levels too high, so such a compound's gap is typically 0.8 to 1.5 eV too narrow, and can close."], "structure": {"origin_choice": 2, "cell": {"a": 6.986, "c": 7.387}, "sites": [["Ag", "2c", 0.25, 0.25, 0.0347], ["Ag", "8j", 0.0283, 0.0283, 0.2982], ["P", "2a", 0.75, 0.25, 0], ["O", "8i", 0.25, 0.5673, 0.8807], ["Te", "2c", 0.25, 0.25, 0.5112]], "relaxed_in": "r²SCAN", "starting_structure": "a calculated one from the Materials Project", "slab": {"atoms": 66, "thickness_A": 22.2, "surface_cell": {"a": 6.99, "b": 6.99, "gamma": 90.0}}}, "values": {"surface_energy_J_per_m2": 0.29, "ionisation_energy_eV": 5.14, "electron_affinity_eV": 4.41, "ionisation_energy_hse06_eV": 5.55, "electron_affinity_hse06_eV": 4.17, "gap_at_face_eV": 0.73, "tensile_surface_stress_averaged_over_directions_N_per_m": 0.1, "outer_atoms_move_out_from_slab_middle_A": {"Te": 0.04}}, "ground_state": {"method": "r²SCAN", "program": "dft", "energy_above_hull_meV_per_atom": 0, "magnetic_order": "none"}, "run_times": {"this_property": ["The learned potential PET-OMat, first guess at the structure, which DFT may not use (22 atoms): 8 s on 4 vCPUs (AMD EPYC).", "The learned potential PET-OMat, screening and relaxations of candidate slabs, 3 runs (at most 128 atoms): from 1.7 min (1 face) to 9.7 min (13 faces) on 16 vCPUs (Intel Xeon), summing to 14 min.", "r²SCAN relaxation in a fixed cell, 6 runs (cell with vacuum): from 24 s (66 atoms, 16 k-points, 3 steps) to 2.1 min (88 atoms, 12 k-points, 6 steps) on 16 vCPUs (AMD EPYC), summing to 5.3 min.", "r²SCAN single point, 8 runs (cell with vacuum): from 13 s (44 atoms, 9 k-points) to 52 s (88 atoms, 15 k-points) on 16 vCPUs (AMD EPYC), summing to 4.0 min.", "r²SCAN single point, 4 runs: from 20 s (44 atoms, 9 k-points, cell with vacuum) to 32 s (22 atoms, 105 k-points) on 4 vCPUs (AMD EPYC), summing to 95 s.", "r²SCAN single point with band energies, 3 runs (cell with vacuum): from 48 s (66 atoms, 25 k-points, bands at 10 k-points) to 1.9 min (88 atoms, 15 k-points, bands at 14 k-points) on 16 vCPUs (AMD EPYC), summing to 3.8 min.", "r²SCAN single point with band energies (22 atoms, 54 k-points, bands at 1 k-point): 17 s on 4 vCPUs (AMD EPYC).", "HSE06 single point with band energies (22 atoms, 54 k-points, bands at 1 k-point): 75 s on 16 vCPUs (Intel Xeon).", "HSE06 single point, 3 runs (cell with vacuum): from 90 s (44 atoms, 9 k-points) to 4.9 min (66 atoms, 6 k-points) on 16 vCPUs (AMD EPYC), summing to 8.2 min.", "Together these used 9.9 vCPU-hours.", "These runs were for 3 cuts of its faces together."]}}